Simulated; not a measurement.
{"formula": "RhAu2Ga8", "space_group": "C2/m", "property": "relaxed structure and formation energy", "method": {"name": "r²SCAN", "program": "dft", "known_error": "On alloys and other crystals with few anions or none in our tests, it missed measured formation enthalpies by 0.05 eV per atom and volumes by 1.5% on average. Its competing phases and elements may have used any of our builds. Put on one zero, their energies agreed within 0.13 meV per atom in nine of ten, but about one magnetic run in fifty ended in another state."}, "notes": ["The values with spin–orbit coupling rest on a further run, with no atom moved. All the others leave it out.", "The hull is built from a list of measured and predicted phases of these elements, in the same method. Most of those were relaxed by a learned potential and then loosely by DFT, which in a few left the potential's cell as it was.", "In our tests the cohesive energies of 22 transition metals missed by 0.4 eV per atom on average, and a compound carries its elements' errors in proportion.", "The states at the Fermi level are averaged over about 0.1 eV.", "A label such as Ga1 counts that element's sites, in the structure's order.", "The formation energy is relative to fcc Rh, fcc Au and α-Ga.", "Our list of phases has no other structure of this formula, so none was compared."], "values": {"formation_energy_eV_per_atom": -0.193, "energy_above_hull_meV_per_atom": 99, "cohesive_energy_eV_per_atom": 3.37, "band_gap_eV": 0.0, "states_at_fermi_level_per_eV_per_atom": 0.32, "unenhanced_sommerfeld_coefficient_mJ_per_K2_per_mol_of_atoms": 0.74, "density_g_per_cm3": 9.06, "volume_Å3_per_atom": 17.57, "magnetic_order": "none", "formation_energy_with_spin_orbit_eV_per_atom": -0.202, "band_gap_with_spin_orbit_eV": 0.0, "states_at_fermi_level_with_spin_orbit_per_eV_per_atom": 0.32, "dimensions_of_bonding": 3, "is_polar": false, "nearest_neighbours_Å": {"Rh–Ga": 2.49, "Ga–Ga": 2.5, "Au–Ga": 2.64}, "neighbours": {"Rh": "8 Ga (2 at 2.49, 4 at 2.50 and 2 at 2.58 Å) [cube]", "Au": "9 Ga at 2.64 to 3.08 Å", "Ga1": "1 Rh at 2.49 Å, 2 Au at 2.64 Å and 6 Ga at 2.69 to 3.22 Å", "Ga2": "1 Rh at 2.58 Å, 7 Ga at 2.69 to 3.19 Å and 2 Au at 2.70 Å", "Ga3": "4 Au (1 at 2.68, 2 at 2.74 and 1 at 2.93 Å) and 5 Ga (2 at 2.80, 1 at 3.19 and 2 at 3.22 Å)", "Ga4": "6 Ga (1 at 2.50 and 5 at 2.91 to 3.04 Å), 2 Rh at 2.50 Å and 1 Au at 3.08 Å"}, "shortest_distances_of_other_pairs_Å": {"Rh–Rh": 3.98, "Au–Au": 3.98}, "lowest_mixture_of_other_formulas": [{"formula": "AuGa2", "space_group": "Fm-3m", "share_of_atoms": 0.545, "formation_energy_eV_per_atom": -0.225, "structure_is_from": "the Materials Project"}, {"formula": "Rh4Ga21", "space_group": "Cmce", "share_of_atoms": 0.253, "formation_energy_eV_per_atom": -0.308, "structure_is_from": "the Materials Project"}, {"formula": "RhGa3", "space_group": "Cmcm", "share_of_atoms": 0.202, "formation_energy_eV_per_atom": -0.449}], "energy_above_that_mixture_meV_per_atom": 99}, "structure": {"cell": {"a": 18.702, "b": 3.976, "c": 5.392, "beta": 105.47}, "sites": [["Rh", "2a", 0, 0, 0], ["Au", "4i", 0.3235, 0, 0.3232], ["Ga", "4i", 0.1032, 0, 0.4012], ["Ga", "4i", 0.1319, 0, 0.9384], ["Ga", "4i", 0.2812, 0, 0.7597], ["Ga", "4i", 0.4826, 0, 0.2599]], "relaxed_in": "r²SCAN", "before_relaxation": {"source": "a calculated one from the Alexandria database", "space_group": "C2/m", "cell": {"a": 18.862, "b": 4.018, "c": 5.495, "beta": 105.49}, "sites": [["Rh", "2a", 0, 0, 0], ["Au", "4i", 0.3253, 0, 0.3206], ["Ga", "4i", 0.0988, 0, 0.4107], ["Ga", "4i", 0.135, 0, 0.9567], ["Ga", "4i", 0.2792, 0, 0.7468], ["Ga", "4i", 0.4786, 0, 0.2554]]}}, "notes_on_the_results": {"notes": ["DFT reaches this structure both by itself and after a learned potential has taken the relaxation's first steps. No distortion of lower symmetry was looked for, except any that an order of spins or orbitals brings, so the crystal may be unstable against one.", "No moments survive from a start with parallel spins."]}, "run_times": {"relaxation_and_ground_state": ["The learned potential PET-MAD, first guess at the structure, which DFT may not use (11 atoms): 13 s on 4 vCPUs (AMD EPYC).", "r²SCAN single point, 3 runs (11 atoms): from 17 s to 20 s (both of those: 48 k-points, spin-polarised) on 4 vCPUs (Intel Xeon), summing to 54 s.", "r²SCAN single point, 2 runs (11 atoms): 13 s (160 k-points, spin-polarised, light settings) and 18 s (560 k-points) on 16 vCPUs (Intel Xeon).", "r²SCAN relaxation, 3 runs (11 atoms): from 14 s (80 k-points, 6 steps) to 60 s (560 k-points, 6 steps) on 16 vCPUs (Intel Xeon), summing to 1.8 min.", "r²SCAN single point with band energies (11 atoms, 240 k-points, bands at 311 k-points): 54 s on 16 vCPUs (Intel Xeon).", "r²SCAN single point with density of states (11 atoms, 120 k-points, 960-point k-mesh for the density of states): 29 s on 16 vCPUs (Intel Xeon).", "r²SCAN+SOC single point with density of states (11 atoms, 120 k-points, 960-point k-mesh for the density of states): 48 s on 16 vCPUs (Intel Xeon).", "Together these used 76 vCPU-minutes."]}}